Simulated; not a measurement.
{"material": "amorphous Ge₂₄Te₄₄S₃₂", "nominal_atomic_percent": {"Ge": 24.0, "S": 32.0, "Te": 44.0}, "how_its_cells_were_made": "A learned potential (a NEP) cooled 6 melts of about 100 atoms (starting temperature 1200 K) at 0.7 K/ps, under 0.3 GPa, and another, PET-MAD, annealed them. VASP, in r²SCAN+rVV10 without spin, then relaxed each glass's atoms and volume at 0 K. The melts were cooled under a load, which was chosen to bring six trial glasses near their measured densities. So fast a quench leaves more disorder than a real glass has, and the composition may really crystallise or unmix.", "caution": "Some of these results are doubtful; see the notes after them.", "cell": "Number 6 of 6. One cell's values scatter about the glass's.", "atoms_in_the_cell": {"Ge": 24, "S": 32, "Te": 44}, "structure": {"method": "A learned potential's quench, last relaxed in r²SCAN+rVV10 by our DFT code.", "cubic_cell_side_angstrom": 14.578, "positions_angstrom": {"Ge": [[3.23, 9.84, 14.36], [9.72, 14.22, 7.94], [4.83, 0.95, 11.56], [8.3, 2.58, 7.23], [10.18, 12.43, 12.53], [7.46, 13.36, 10.36], [4.02, 8.42, 11.31], [1.45, 9.36, 9.22], [0.17, 14.05, 3.78], [14.42, 10.08, 5.89], [10.9, 12.8, 1.14], [0.96, 7.38, 12.8], [9.8, 4.79, 9.56], [12.07, 12.44, 7.91], [1.19, 1.06, 11.42], [9.69, 8.17, 5.64], [1.65, 10.74, 4.42], [3.32, 13.78, 5.13], [5.87, 11.44, 1.3], [9.72, 3.91, 12.91], [13.26, 13.78, 13.03], [0.12, 12.45, 10.26], [6.56, 8.7, 13.95], [4.31, 13.85, 8.48]], "S": [[3.53, 11.55, 5.3], [6.86, 10.91, 13.94], [3.52, 8.48, 9.14], [11.38, 10.64, 13.1], [9.88, 12.0, 7.66], [0.52, 11.97, 2.92], [8.69, 11.64, 11.09], [4.87, 0.14, 6.3], [0.23, 12.24, 12.47], [6.35, 12.57, 8.67], [12.94, 13.61, 0.64], [4.92, 1.41, 9.43], [0.54, 8.54, 7.33], [1.84, 11.55, 9.18], [11.13, 3.96, 11.17], [13.34, 12.03, 6.15], [4.69, 8.27, 0.54], [12.81, 11.35, 9.7], [1.26, 14.38, 5.73], [3.64, 11.71, 0.94], [2.94, 14.55, 12.34], [8.89, 0.44, 9.85], [0.35, 0.01, 9.61], [3.45, 10.37, 12.19], [8.55, 0.53, 6.28], [9.3, 13.46, 14.3], [3.02, 6.68, 12.32], [11.54, 14.02, 11.68], [8.03, 2.68, 12.13], [6.31, 13.97, 12.2], [11.92, 0.08, 7.99], [14.19, 1.24, 12.98]], "Te": [[4.26, 7.65, 5.12], [14.26, 8.36, 10.79], [13.02, 8.59, 4.22], [0.51, 2.87, 5.03], [3.71, 14.42, 2.59], [6.31, 5.61, 7.57], [13.99, 5.32, 13.18], [6.92, 13.47, 2.5], [0.8, 9.02, 0.27], [12.51, 0.86, 4.05], [6.34, 3.5, 5.76], [10.99, 2.52, 0.1], [13.49, 5.13, 8.11], [7.27, 4.05, 9.89], [6.5, 1.11, 0.51], [7.54, 9.11, 6.78], [7.59, 11.19, 4.93], [0.79, 3.07, 8.06], [11.59, 7.86, 7.44], [8.31, 7.36, 0.81], [6.52, 7.76, 11.53], [5.23, 2.53, 2.56], [5.61, 5.24, 1.66], [12.7, 6.43, 0.73], [3.2, 5.07, 5.21], [9.18, 3.01, 2.08], [8.73, 6.04, 4.54], [14.25, 4.7, 2.31], [1.73, 3.52, 10.93], [1.25, 0.89, 1.89], [10.45, 13.65, 3.54], [6.33, 9.55, 3.05], [10.8, 10.22, 0.9], [9.8, 7.41, 9.49], [10.93, 4.56, 3.71], [5.39, 3.14, 13.09], [13.99, 5.44, 5.16], [9.64, 6.53, 13.12], [2.82, 5.31, 1.23], [10.66, 10.17, 4.23], [10.78, 3.56, 7.51], [2.69, 3.08, 14.2], [2.32, 8.46, 3.3], [3.29, 4.61, 7.92]]}}, "density": {"method": "The volume that VASP's r²SCAN+rVV10 gave after the learned potential's quench.", "known_error": "It was about 4% under the measured density in 32 chalcogenide glasses and films.", "g_per_cm3": 4.49}, "thermal_conductivity": {"method": "Calculated by the harmonic theory of Allen and Feldman, in r²SCAN+rVV10 without spin, by our plane-wave PAW DFT code. That relaxed the cell's atoms again at its volume, to 0.003 eV/Å, and found its force constants by perturbation theory, at 300 eV and Γ. They were interpolated to 4×4×4 wavevectors. The long-ranged forces of the Born charges are left out in this cell, where the filled and empty levels at that k-point, which may be a defect's, lie within 0.5 eV, and the levels there are smeared by 0.05 eV. A mode's diffusivity sums its couplings to the others by the heat flux, and we gave that sum's delta function a Gaussian's standard deviation of 0.4 meV, which is four spacings of the lower half of the modes. The modes have Bose–Einstein statistics, and the structure is frozen at every temperature. Anharmonicity, the long free paths of sound waves, any electrons' heat and a film's interfaces are left out.", "known_error": "It usually reads low, and it failed its check on changes. For about 35 chalcogenide glasses and films at room temperature, it gave a median of about 0.75 of the measured value, and 0.6 to 1.15 for eight in ten. Most bulk selenides read about 0.7, as did Ge₂Sb₂Te₅, the best-measured film, while one laboratory's films and two Te-rich glasses mostly read high. It followed the changes among bulk Ge–Ga–Se glasses, but among like tellurides it did worse than assuming none. Other temperatures are unchecked, and many such glasses soften or crystallise below 600 K.", "at_300_k_w_per_m_k": 0.141, "along_x_y_and_z_at_300_k_w_per_m_k": [0.172, 0.106, 0.144], "by_temperature_w_per_m_k": {"100 K": 0.127, "150 K": 0.134, "200 K": 0.138, "250 K": 0.139, "300 K": 0.141, "400 K": 0.142, "500 K": 0.142, "600 K": 0.142}}, "notes_on_the_results": {"caution": ["Some or all of this glass's cells have partly unmixed, into domains about as wide as a cell. So the values can depend on the cell's size, and needn't be a uniform glass's. "]}, "run_times": ["r²SCAN+rVV10 relaxation, perturbation theory and Allen–Feldman sums in our DFT code (100 atoms): 741 s on 16 vCPUs (AMD EPYC)."]}